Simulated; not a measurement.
{"formula": "Mg5ZnO6", "space_group": "C2/m", "property": "elastic stiffness", "method": {"name": "r²SCAN, from the stresses under strains of about 1% with the atoms relaxed, at 0 K", "program": "dft", "known_error": "In our tests of r²SCAN on semiconductors and insulators without moments, the bulk modulus was typically 6% from the measured one (167 crystals), and the shear modulus 4%, mostly too high (57)."}, "notes": ["The constants are the independent ones, in Voigt's notation, with x along a and y in the plane of a and b.", "The first three moduli are a polycrystal's, as Hill's means of Reuss's and Voigt's bounds, and they give the sound speeds and the Debye temperature. The hydrostatic bulk modulus is a single crystal's, in the limit of zero pressure. The minimum conductivity is Cahill's estimate of what vibrations alone would carry in the same solid fully disordered, at high temperature, and isn't the crystal's.", "An elastically stable crystal can still have unstable vibrations.", "The remaining notes are on the crystal's structure and ground state.", "The gap in r²SCAN is typically 20 to 30% too narrow, by our tests."], "structure": {"cell": {"a": 5.164, "b": 8.94, "c": 5.163, "beta": 109.51}, "sites": [["Mg", "2a", 0, 0, 0], ["Mg", "4g", 0, 0.3346, 0], ["Mg", "4h", 0, 0.1669, 0.5], ["Zn", "2d", 0, 0.5, 0.5], ["O", "4i", 0.2467, 0, 0.7535], ["O", "8j", 0.2472, 0.1687, 0.2479]], "relaxed_in": "r²SCAN", "starting_structure": "a calculated one from the Alexandria database"}, "values": {"bulk_modulus_GPa": 171, "shear_modulus_GPa": 122, "young_modulus_GPa": 295, "poisson_ratio": 0.21, "elastically_stable": true, "elastic_constants_GPa": {"C11": 347, "C12": 90.7, "C13": 74.0, "C22": 349, "C23": 73.8, "C33": 364, "C44": 110, "C55": 110, "C66": 128, "C15": 24.3, "C25": -23.7, "C35": 0.2, "C46": -23.8}, "density_g_per_cm3": 4.18, "hydrostatic_bulk_modulus_GPa": 171, "bulk_modulus_bounds_GPa": [171, 171], "shear_modulus_bounds_GPa": [119, 125], "universal_anisotropy_index": 0.23, "bulk_over_shear_modulus": 1.4, "young_moduli_along_x_y_z_GPa": [307, 308, 339], "linear_compressibilities_along_x_y_z_per_TPa": [1.96, 1.94, 1.96], "longitudinal_sound_speed_km_per_s": 8.93, "transverse_sound_speed_km_per_s": 5.4, "mean_sound_speed_km_per_s": 5.97, "debye_temperature_K": 843, "minimum_lattice_thermal_conductivity_W_per_m_K": 2.5}, "ground_state": {"method": "r²SCAN", "program": "dft", "energy_above_hull_meV_per_atom": 15, "magnetic_order": "none"}, "run_times": {"this_property": ["r²SCAN relaxation in a fixed cell for the elastic constants, 2 runs (12 atoms, 192 k-points): 8 s (4 steps) and 11 s (3 steps) on 16 vCPUs (AMD EPYC).", "r²SCAN relaxation in a fixed cell for the elastic constants, 6 runs (12 atoms, 192 k-points): from 13 s (3 steps) to 1.9 min (4 steps) on 4 vCPUs, summing to 5.5 min.", "Together these used 27 vCPU-minutes."]}}